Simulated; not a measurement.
{"material": "monolayer PbI₂ on Ir(110)", "family": "contacts to monolayer semiconductors", "design": {"channel": "PbI2", "contact": "Ir", "face": "(110)"}, "system": "monolayer PbI₂ on Ir(110)", "channel": "PbI₂", "contact": "Ir", "contact_structure": "fcc", "contact_face": "(110)", "method": "One unstrained sheet on a slab of the contact, relaxed in r²SCAN+rVV10 by our DFT code, with 0.1 eV of Gaussian smearing, from a structure that the learned potential PET-MAD had chosen and relaxed. The Fermi level and the electrostatic potential are from r²SCAN+rVV10 single points in our DFT code. The work of separation is from r²SCAN+rVV10 single points on the whole and its two parts, in our DFT code. The free sheet's HSE06 band edges, from our DFT code, with spin–orbit shifts from HSE06 runs with and without the coupling in our DFT code, are placed by the electrostatic potential at the sheet's innermost atoms. The values are the cells' weighted mean. The sheet can shift the work function even of this contact's underside, so that is taken from a single point on each bare slab, with the contact's atoms left in place, in r²SCAN+rVV10 in our DFT code. The change in the vacuum level is counted from that bare underside too, so it includes any change that the sheet makes by moving the contact's top atoms. The check against measurements used spin–orbit shifts from r²SCAN+rVV10 in VASP, and wasn't repeated with the shifts that are used here.", "check_against_measurements": {"summary": "Against published spectra of 18 monolayers on clean conductors (such as those of Bruix et al.), hole barriers were 0.20 eV off (root mean square, and 0.64 at worst), and the change from one channel to another 0.13 eV off, while three monolayer transistors' electron barriers (Xing et al. and Liu et al.) were 0.16 to 0.63 eV under the calculated ones. The change from one contact to another is much less sure: in those spectra it was 0.23 eV off, no better than predicting no change (0.20), and in devices, mostly of thicker flakes that were calculated as one sheet, it was 0.34 eV off against 0.42, a gain that rests on one laboratory's series, with only 5 of 14 large calculated changes measured at half their size or more. One more measured contact gave no result, as its relaxation didn't settle. A later comparison, with one spectrum each of MoSSe, WSSe, PtTe₂, phosphorene, arsenene and PbI₂ (such as that of Sakano et al.), was worse: their hole barriers were 0.38 eV off (0.73 for phosphorene), and a change of channel 0.41 eV, against 0.73 for predicting none. Beyond those, only the dichalcogenides of Mo and W, PtSe₂, InSe and GaSe were compared. The other properties, the metallic compounds and most of the other contacts weren't.", "properties": {"electron barrier": {"bar": "missed, with an error of 0.23 eV in a change of contact in spectra, against 0.20 for predicting no change, though it met the bar in devices and, over all the spectra, for a change of channel", "least_change_taken_as_resolved": "0.45 eV"}, "hole barrier": {"bar": "missed, with an error of 0.23 eV in a change of contact in spectra, against 0.20 for predicting no change, though it met the bar in devices and, over all the spectra, for a change of channel", "least_change_taken_as_resolved": "0.45 eV"}}, "failed": {"a barrier's change between two contacts, against spectra": "an error in a change of 0.23 eV, against a bar of 0.40 and 0.20 for predicting no change, though it beat that against devices"}}, "limits": "This is an ideal, clean and static contact to an undoped sheet, unlike a metal that is evaporated straight onto one. The free sheet's edges are moved rigidly, which leaves out the contact's screening of the gap and the mixing of their states. Barriers read from transistors can be far lower. Only pure Fe, Co and Ni have spin, and no charge density wave is looked for, though a contact's free top layer can relax into one. A thin slab's work function and the change in its vacuum level swing with its thickness, and the sheet can settle differently on each slab. Here the two slabs' changes are 0.48 eV apart (9.5% of the work function).", "caution": "Some of these results are doubtful; see the notes after them.", "definitions": "The electron barrier is the sheet's conduction edge less the Fermi level, and the hole barrier the Fermi level less its valence edge. The spacing is between the two facing planes of atoms. The work of separation parts the two without letting either relax.", "free_sheet": {"structure": "1T", "lattice_A": [4.556, 4.556], "ionisation_energy_eV": 6.732, "electron_affinity_eV": 4.278}, "values": {"electron_barrier_eV": 0.301, "hole_barrier_eV": 2.153, "work_function_of_slab_underside_eV": 5.094, "vacuum_level_change_on_adding_sheet_eV": -0.684, "rigid_work_of_separation_J_per_m2": 1.228, "spacing_between_outer_planes_A": 2.5}, "cells": [{"contact_thickness": "6 planes", "contact_strains": [0.0292, -0.0196], "area_A2": 125.82, "weight": 0.5, "values": {"electron_barrier_eV": 0.612, "hole_barrier_eV": 1.842, "work_function_of_slab_underside_eV": 5.065, "vacuum_level_change_on_adding_sheet_eV": -0.443, "rigid_work_of_separation_J_per_m2": 1.691, "spacing_between_outer_planes_A": 2.459}, "largest_force_eV_per_A": 0.032, "structure_from_learned_potential": {"cell_A": [[0.0, 7.891, 0.0], [-15.945, -3.945, 0.0], [0.0, 0.0, 27.208]], "symbols": ["I", "Pb", "I", "I", "Pb", "I", "I", "Pb", "I", "I", "Pb", "I", "I", "Pb", "I", "I", "Pb", "I", "I", "Pb", "I", "Ir", "Ir", "Ir", "Ir", "Ir", "Ir", "Ir", "Ir", "Ir", "Ir", "Ir", "Ir", "Ir", "Ir", "Ir", "Ir", "Ir", "Ir", "Ir", "Ir", "Ir", "Ir", "Ir", "Ir", "Ir", "Ir", "Ir", "Ir", "Ir", "Ir", "Ir", "Ir", "Ir", "Ir", "Ir", "Ir", "Ir", "Ir", "Ir", "Ir", "Ir", "Ir", "Ir", "Ir", "Ir", "Ir", "Ir", "Ir", "Ir", "Ir", "Ir", "Ir", "Ir", "Ir", "Ir", "Ir", "Ir", "Ir", "Ir", "Ir", "Ir", "Ir", "Ir", "Ir", "Ir", "Ir", "Ir", "Ir", "Ir", "Ir", "Ir", "Ir"], "positions_A": [[-22.206, 3.201, 20.179], [-22.307, 5.69, 18.172], [-20.165, 4.236, 16.024], [-17.777, 2.926, 19.973], [-17.97, 5.745, 18.355], [-16.199, 4.272, 16.224], [-20.222, 7.162, 20.208], [-20.129, 9.615, 18.164], [-18.004, 8.198, 16.166], [-13.264, 3.005, 19.716], [-13.361, 5.901, 15.399], [-10.423, 4.407, 16.218], [-15.472, 6.823, 19.685], [-15.49, 9.548, 18.056], [-13.272, 9.753, 15.587], [-8.727, 2.957, 19.936], [-8.572, 5.791, 18.342], [-6.379, 4.246, 16.034], [-11.006, 6.92, 19.737], [-11.037, 9.613, 18.027], [-8.5, 8.261, 16.176], [-0.021, 3.945, 13.479], [-0.045, -0.002, 13.517], [-2.645, 3.951, 13.512], [-2.688, 0.003, 13.484], [-5.306, 3.951, 13.498], [-5.325, 0.007, 13.498], [-7.947, 3.947, 13.486], [-7.986, 0.008, 13.513], [-10.587, 3.949, 13.519], [-10.608, 0.0, 13.477], [-13.288, 3.875, 13.537], [-13.285, 0.062, 13.556], [-14.633, 1.983, 12.24], [-14.61, -1.982, 12.308], [-1.335, 5.928, 12.277], [-1.329, 1.973, 12.272], [-3.991, 5.913, 12.277], [-3.988, 1.991, 12.268], [-6.643, 5.937, 12.268], [-6.64, 1.969, 12.275], [-9.301, -1.972, 12.272], [-9.296, 1.984, 12.279], [-11.965, -1.978, 12.307], [-11.94, 1.984, 12.239], [-13.288, 3.945, 10.932], [-13.288, 0.0, 10.932], [0.0, 0.0, 10.932], [0.0, 3.945, 10.932], [-2.658, 0.0, 10.932], [-2.658, 3.945, 10.932], [-5.315, 0.0, 10.932], [-5.315, 3.945, 10.932], [-7.972, 0.0, 10.932], [-7.972, 3.945, 10.932], [-10.63, 0.0, 10.932], [-10.63, 3.945, 10.932], [-11.959, -1.973, 9.557], [-11.959, 1.973, 9.557], [-14.616, -1.973, 9.557], [-14.616, 1.973, 9.557], [-1.329, 1.973, 9.557], [-1.329, 5.918, 9.557], [-3.986, 1.973, 9.557], [-3.986, 5.918, 9.557], [-6.644, 1.973, 9.557], [-6.644, 5.918, 9.557], [-9.301, 1.973, 9.557], [-9.301, -1.973, 9.557], [-10.63, 0.0, 8.176], [-10.63, 3.945, 8.176], [-13.288, 0.0, 8.176], [-13.288, 3.945, 8.176], [0.0, 3.945, 8.176], [0.0, 7.891, 8.176], [-2.658, 3.945, 8.176], [-2.658, 0.0, 8.176], [-5.315, 3.945, 8.176], [-5.315, 0.0, 8.176], [-7.972, 3.945, 8.176], [-7.972, 0.0, 8.176], [-9.301, 1.973, 7.0], [-9.301, -1.973, 7.0], [-11.959, 1.973, 7.0], [-11.959, -1.973, 7.0], [-14.616, 1.973, 7.0], [-14.616, -1.973, 7.0], [-1.329, 5.918, 7.0], [-1.329, 1.973, 7.0], [-3.986, 5.918, 7.0], [-3.986, 1.973, 7.0], [-6.644, 5.918, 7.0], [-6.644, 1.973, 7.0]]}, "structure_after_dft": {"cell_A": [[0.0, 7.891, 0.0], [-15.945, -3.945, 0.0], [0.0, 0.0, 27.208]], "symbols": ["I", "Pb", "I", "I", "Pb", "I", "I", "Pb", "I", "I", "Pb", "I", "I", "Pb", "I", "I", "Pb", "I", "I", "Pb", "I", "Ir", "Ir", "Ir", "Ir", "Ir", "Ir", "Ir", "Ir", "Ir", "Ir", "Ir", "Ir", "Ir", "Ir", "Ir", "Ir", "Ir", "Ir", "Ir", "Ir", "Ir", "Ir", "Ir", "Ir", "Ir", "Ir", "Ir", "Ir", "Ir", "Ir", "Ir", "Ir", "Ir", "Ir", "Ir", "Ir", "Ir", "Ir", "Ir", "Ir", "Ir", "Ir", "Ir", "Ir", "Ir", "Ir", "Ir", "Ir", "Ir", "Ir", "Ir", "Ir", "Ir", "Ir", "Ir", "Ir", "Ir", "Ir", "Ir", "Ir", "Ir", "Ir", "Ir", "Ir", "Ir", "Ir", "Ir", "Ir", "Ir", "Ir", "Ir", "Ir"], "positions_A": [[-22.529, 3.057, 20.166], [-23.054, 5.568, 18.235], [-21.058, 4.115, 16.207], [-18.078, 2.386, 19.764], [-18.437, 5.25, 18.26], [-17.184, 3.532, 15.885], [-20.767, 6.851, 20.017], [-20.594, 9.404, 18.095], [-18.55, 7.7, 16.189], [-13.9, 2.715, 19.528], [-14.485, 5.96, 15.236], [-10.933, 4.48, 16.14], [-15.932, 6.387, 19.537], [-15.828, 8.926, 17.687], [-13.4, 9.633, 15.581], [-9.217, 3.198, 20.128], [-8.94, 5.73, 18.119], [-6.752, 3.998, 15.938], [-11.409, 6.876, 19.479], [-11.372, 9.732, 18.095], [-9.19, 8.164, 15.915], [-0.021, 3.942, 13.508], [-0.019, -0.0, 13.521], [-2.662, 3.938, 13.524], [-2.654, -0.012, 13.506], [-5.325, 3.946, 13.511], [-5.308, 0.001, 13.53], [-7.974, 3.947, 13.505], [-7.972, 0.005, 13.508], [-10.616, 3.948, 13.533], [-10.616, 0.006, 13.505], [-13.298, 3.9, 13.544], [-13.272, 0.037, 13.546], [-14.625, 1.964, 12.272], [-14.611, -1.971, 12.277], [-1.33, 5.909, 12.3], [-1.337, 1.978, 12.291], [-3.987, 5.916, 12.306], [-3.991, 1.968, 12.311], [-6.642, 5.926, 12.297], [-6.638, 1.968, 12.292], [-9.304, -1.974, 12.295], [-9.299, 1.979, 12.294], [-11.952, -1.977, 12.33], [-11.952, 1.985, 12.276], [-13.288, 3.945, 10.936], [-13.288, 0.0, 10.936], [0.0, 0.0, 10.936], [0.0, 3.945, 10.936], [-2.658, 0.0, 10.936], [-2.658, 3.945, 10.936], [-5.315, 0.0, 10.936], [-5.315, 3.945, 10.936], [-7.972, 0.0, 10.936], [-7.972, 3.945, 10.936], [-10.63, 0.0, 10.936], [-10.63, 3.945, 10.936], [-11.959, -1.973, 9.615], [-11.959, 1.973, 9.615], [-14.616, -1.973, 9.615], [-14.616, 1.973, 9.615], [-1.329, 1.973, 9.615], [-1.329, 5.918, 9.615], [-3.986, 1.973, 9.615], [-3.986, 5.918, 9.615], [-6.644, 1.973, 9.615], [-6.644, 5.918, 9.615], [-9.301, 1.973, 9.615], [-9.301, -1.973, 9.615], [-10.63, 0.0, 8.187], [-10.63, 3.945, 8.187], [-13.288, 0.0, 8.187], [-13.288, 3.945, 8.187], [0.0, 3.945, 8.187], [0.0, 7.891, 8.187], [-2.658, 3.945, 8.187], [-2.658, 0.0, 8.187], [-5.315, 3.945, 8.187], [-5.315, 0.0, 8.187], [-7.972, 3.945, 8.187], [-7.972, 0.0, 8.187], [-9.301, 1.973, 7.052], [-9.301, -1.973, 7.052], [-11.959, 1.973, 7.052], [-11.959, -1.973, 7.052], [-14.616, 1.973, 7.052], [-14.616, -1.973, 7.052], [-1.329, 5.918, 7.052], [-1.329, 1.973, 7.052], [-3.986, 5.918, 7.052], [-3.986, 1.973, 7.052], [-6.644, 5.918, 7.052], [-6.644, 1.973, 7.052]]}}, {"contact_thickness": "7 planes", "contact_strains": [0.0292, -0.0196], "area_A2": 125.82, "weight": 0.5, "values": {"electron_barrier_eV": -0.01, "hole_barrier_eV": 2.464, "work_function_of_slab_underside_eV": 5.123, "vacuum_level_change_on_adding_sheet_eV": -0.925, "rigid_work_of_separation_J_per_m2": 0.765, "spacing_between_outer_planes_A": 2.542}, "largest_force_eV_per_A": 0.02, "structure_from_learned_potential": {"cell_A": [[0.0, 7.891, 0.0], [-15.945, -3.945, 0.0], [0.0, 0.0, 28.489]], "symbols": ["I", "Pb", "I", "I", "Pb", "I", "I", "Pb", "I", "I", "Pb", "I", "I", "Pb", "I", "I", "Pb", "I", "I", "Pb", "I", "Ir", "Ir", "Ir", "Ir", "Ir", "Ir", "Ir", "Ir", "Ir", "Ir", "Ir", "Ir", "Ir", "Ir", "Ir", "Ir", "Ir", "Ir", "Ir", "Ir", "Ir", "Ir", "Ir", "Ir", "Ir", "Ir", "Ir", "Ir", "Ir", "Ir", "Ir", "Ir", "Ir", "Ir", "Ir", "Ir", "Ir", "Ir", "Ir", "Ir", "Ir", "Ir", "Ir", "Ir", "Ir", "Ir", "Ir", "Ir", "Ir", "Ir", "Ir", "Ir", "Ir", "Ir", "Ir", "Ir", "Ir", "Ir", "Ir", "Ir", "Ir", "Ir", "Ir", "Ir", "Ir", "Ir", "Ir", "Ir", "Ir", "Ir", "Ir", "Ir", "Ir", "Ir", "Ir", "Ir", "Ir", "Ir", "Ir", "Ir", "Ir", "Ir", "Ir", "Ir"], "positions_A": [[-13.65, 6.179, 21.411], [-13.713, 8.827, 19.568], [-11.744, 7.487, 17.369], [-8.965, 6.216, 21.01], [-9.182, 8.78, 19.072], [-6.622, 7.608, 17.315], [-11.233, 10.087, 21.198], [-11.44, 12.784, 19.424], [-9.296, 11.562, 17.319], [-4.707, 6.157, 21.216], [-4.506, 8.844, 19.429], [-2.232, 7.456, 17.574], [-6.974, 10.16, 21.012], [-6.756, 12.73, 19.079], [-4.189, 11.438, 17.374], [0.011, 6.238, 21.489], [-0.01, 8.816, 19.533], [2.233, 7.471, 17.569], [-2.287, 10.121, 21.429], [-2.244, 12.77, 19.591], [-0.007, 11.45, 17.607], [-0.0, 3.941, 14.904], [-0.001, 0.002, 14.845], [-2.671, 3.947, 14.875], [-2.64, 0.001, 14.899], [-5.334, 3.951, 14.884], [-5.3, 0.005, 14.879], [-7.962, 3.95, 14.884], [-7.983, 0.004, 14.885], [-10.644, 3.949, 14.88], [-10.61, 0.006, 14.884], [-13.303, 3.946, 14.899], [-13.276, 0.001, 14.876], [-14.616, 1.96, 13.667], [-14.615, -1.967, 13.662], [-1.33, 5.907, 13.666], [-1.33, 1.977, 13.663], [-3.986, 5.927, 13.662], [-3.986, 1.962, 13.658], [-6.644, 5.916, 13.655], [-6.644, 1.978, 13.66], [-9.301, -1.968, 13.66], [-9.301, 1.97, 13.655], [-11.959, -1.983, 13.658], [-11.959, 1.982, 13.662], [-13.288, 3.945, 12.278], [-13.288, 0.0, 12.278], [0.0, 0.0, 12.278], [0.0, 3.945, 12.278], [-2.658, 0.0, 12.278], [-2.658, 3.945, 12.278], [-5.315, 0.0, 12.278], [-5.315, 3.945, 12.278], [-7.972, 0.0, 12.278], [-7.972, 3.945, 12.278], [-10.63, 0.0, 12.278], [-10.63, 3.945, 12.278], [-11.959, -1.973, 10.931], [-11.959, 1.973, 10.931], [-14.616, -1.973, 10.931], [-14.616, 1.973, 10.931], [-1.329, 1.973, 10.931], [-1.329, 5.918, 10.931], [-3.986, 1.973, 10.931], [-3.986, 5.918, 10.931], [-6.644, 1.973, 10.931], [-6.644, 5.918, 10.931], [-9.301, 1.973, 10.931], [-9.301, -1.973, 10.931], [-10.63, 0.0, 9.594], [-10.63, 3.945, 9.594], [-13.288, 0.0, 9.594], [-13.288, 3.945, 9.594], [0.0, 3.945, 9.594], [0.0, 7.891, 9.594], [-2.658, 3.945, 9.594], [-2.658, 0.0, 9.594], [-5.315, 3.945, 9.594], [-5.315, 0.0, 9.594], [-7.972, 3.945, 9.594], [-7.972, 0.0, 9.594], [-9.301, 1.973, 8.192], [-9.301, -1.973, 8.192], [-11.959, 1.973, 8.192], [-11.959, -1.973, 8.192], [-14.616, 1.973, 8.192], [-14.616, -1.973, 8.192], [-1.329, 5.918, 8.192], [-1.329, 1.973, 8.192], [-3.986, 5.918, 8.192], [-3.986, 1.973, 8.192], [-6.644, 5.918, 8.192], [-6.644, 1.973, 8.192], [-7.972, 3.945, 7.0], [-7.972, 0.0, 7.0], [-10.63, 3.945, 7.0], [-10.63, 0.0, 7.0], [-13.288, 3.945, 7.0], [-13.288, 0.0, 7.0], [0.0, 7.891, 7.0], [0.0, 3.945, 7.0], [-2.658, 0.0, 7.0], [-2.658, 3.945, 7.0], [-5.315, 0.0, 7.0], [-5.315, 3.945, 7.0]]}, "structure_after_dft": {"cell_A": [[0.0, 7.891, 0.0], [-15.945, -3.945, 0.0], [0.0, 0.0, 28.489]], "symbols": ["I", "Pb", "I", "I", "Pb", "I", "I", "Pb", "I", "I", "Pb", "I", "I", "Pb", "I", "I", "Pb", "I", "I", "Pb", "I", "Ir", "Ir", "Ir", "Ir", "Ir", "Ir", "Ir", "Ir", "Ir", "Ir", "Ir", "Ir", "Ir", "Ir", "Ir", "Ir", "Ir", "Ir", "Ir", "Ir", "Ir", "Ir", "Ir", "Ir", "Ir", "Ir", "Ir", "Ir", "Ir", "Ir", "Ir", "Ir", "Ir", "Ir", "Ir", "Ir", "Ir", "Ir", "Ir", "Ir", "Ir", "Ir", "Ir", "Ir", "Ir", "Ir", "Ir", "Ir", "Ir", "Ir", "Ir", "Ir", "Ir", "Ir", "Ir", "Ir", "Ir", "Ir", "Ir", "Ir", "Ir", "Ir", "Ir", "Ir", "Ir", "Ir", "Ir", "Ir", "Ir", "Ir", "Ir", "Ir", "Ir", "Ir", "Ir", "Ir", "Ir", "Ir", "Ir", "Ir", "Ir", "Ir", "Ir", "Ir"], "positions_A": [[-13.677, 6.257, 21.403], [-13.692, 8.905, 19.518], [-11.718, 7.522, 17.34], [-8.926, 6.321, 20.979], [-9.191, 8.851, 18.989], [-6.609, 7.693, 17.276], [-11.2, 10.146, 21.165], [-11.437, 12.886, 19.43], [-9.333, 11.642, 17.276], [-4.741, 6.202, 21.166], [-4.506, 8.941, 19.428], [-2.257, 7.555, 17.538], [-7.016, 10.264, 20.98], [-6.75, 12.795, 18.992], [-4.223, 11.468, 17.338], [0.001, 6.313, 21.429], [0.001, 8.9, 19.464], [2.261, 7.555, 17.539], [-2.266, 10.201, 21.403], [-2.251, 12.849, 19.518], [0.002, 11.55, 17.572], [-0.0, 3.948, 14.889], [0.0, -0.0, 14.836], [-2.664, 3.947, 14.859], [-2.643, 0.005, 14.881], [-5.321, 3.955, 14.87], [-5.306, 0.008, 14.869], [-7.965, 3.952, 14.874], [-7.981, 0.006, 14.874], [-10.639, 3.952, 14.868], [-10.624, 0.01, 14.871], [-13.302, 3.95, 14.882], [-13.28, 0.001, 14.859], [-14.616, 1.966, 13.67], [-14.617, -1.971, 13.674], [-1.33, 5.912, 13.67], [-1.329, 1.974, 13.673], [-3.986, 5.922, 13.665], [-3.987, 1.965, 13.653], [-6.645, 5.914, 13.652], [-6.644, 1.975, 13.661], [-9.301, -1.97, 13.661], [-9.3, 1.968, 13.652], [-11.958, -1.98, 13.653], [-11.96, 1.977, 13.665], [-13.288, 3.945, 12.265], [-13.288, 0.0, 12.265], [0.0, 0.0, 12.265], [0.0, 3.945, 12.265], [-2.658, 0.0, 12.265], [-2.658, 3.945, 12.265], [-5.315, 0.0, 12.265], [-5.315, 3.945, 12.265], [-7.972, 0.0, 12.265], [-7.972, 3.945, 12.265], [-10.63, 0.0, 12.265], [-10.63, 3.945, 12.265], [-11.959, -1.973, 10.936], [-11.959, 1.973, 10.936], [-14.616, -1.973, 10.936], [-14.616, 1.973, 10.936], [-1.329, 1.973, 10.936], [-1.329, 5.918, 10.936], [-3.986, 1.973, 10.936], [-3.986, 5.918, 10.936], [-6.644, 1.973, 10.936], [-6.644, 5.918, 10.936], [-9.301, 1.973, 10.936], [-9.301, -1.973, 10.936], [-10.63, 0.0, 9.623], [-10.63, 3.945, 9.623], [-13.288, 0.0, 9.623], [-13.288, 3.945, 9.623], [0.0, 3.945, 9.623], [0.0, 7.891, 9.623], [-2.658, 3.945, 9.623], [-2.658, 0.0, 9.623], [-5.315, 3.945, 9.623], [-5.315, 0.0, 9.623], [-7.972, 3.945, 9.623], [-7.972, 0.0, 9.623], [-9.301, 1.973, 8.197], [-9.301, -1.973, 8.197], [-11.959, 1.973, 8.197], [-11.959, -1.973, 8.197], [-14.616, 1.973, 8.197], [-14.616, -1.973, 8.197], [-1.329, 5.918, 8.197], [-1.329, 1.973, 8.197], [-3.986, 5.918, 8.197], [-3.986, 1.973, 8.197], [-6.644, 5.918, 8.197], [-6.644, 1.973, 8.197], [-7.972, 3.945, 7.033], [-7.972, 0.0, 7.033], [-10.63, 3.945, 7.033], [-10.63, 0.0, 7.033], [-13.288, 3.945, 7.033], [-13.288, 0.0, 7.033], [0.0, 7.891, 7.033], [0.0, 3.945, 7.033], [-2.658, 0.0, 7.033], [-2.658, 3.945, 7.033], [-5.315, 0.0, 7.033], [-5.315, 3.945, 7.033]]}}], "notes_on_the_results": {"notes": ["the two cells' works of separation differ by a factor of over 1.5, so they are bound in unlike ways, and their mean is neither one's", "in the first cell, the atoms of the sheet's lowest plane lie from 2.06 to 2.69 Å over the contact's top plane, and the barriers are means over places that differ by up to 2.16 eV", "a bond in the sheet has changed by over 10%, so the barriers only say where the free sheet's edges would lie"]}, "run_times": ["starting structure from the learned potential PET-MAD, 2 runs (93 to 105 atoms): 101 to 120 s each on 16 vCPUs (AMD EPYC).", "r²SCAN+rVV10 relaxation in our DFT code, 2 runs (93 atoms): 1,469 to 5,610 s each on 16 vCPUs (AMD EPYC).", "r²SCAN+rVV10 single point in our DFT code, 2 runs (93 to 105 atoms): 129 to 231 s each on 60 vCPUs (AMD EPYC).", "r²SCAN+rVV10 single points on the whole and its two parts in our DFT code (93 atoms): 541 s on 16 vCPUs (AMD EPYC).", "r²SCAN+rVV10 relaxation in our DFT code (105 atoms): 388 s on 60 vCPUs (AMD EPYC).", "r²SCAN+rVV10 single points on the whole and its two parts in our DFT code (105 atoms): 757 s on 60 vCPUs (AMD EPYC).", "single point in r²SCAN+rVV10, in our DFT code, 2 runs (72 to 84 atoms): 180 to 243 s each on 16 vCPUs (AMD EPYC, Intel Xeon).", "HSE06 run on the free sheet of PbI₂ for its spin–orbit shifts, without the coupling, started from r²SCAN, in our DFT code (3 atoms): 760 s on 16 vCPUs (Intel Xeon).", "HSE06 run on the free sheet of PbI₂ for its spin–orbit shifts, with the coupling, started from r²SCAN, in our DFT code (3 atoms): 3,174 s on 16 vCPUs (Intel Xeon)."]}